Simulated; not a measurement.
{"formula": "Ba2NbO(PO4)2F", "space_group": "P2_1", "property": "relaxed structure and formation energy", "method": {"name": "r²SCAN", "program": "dft", "known_error": "On oxides and halides in our tests, it missed measured formation enthalpies by 0.07 eV per atom and volumes by 1% on average. Its competing phases and elements may have used any of our builds. Put on one zero, their energies agreed within 0.13 meV per atom in nine of ten, but about one magnetic run in fifty ended in another state."}, "notes": ["A learned potential took the relaxation's first steps, and DFT finished it. No distortion of lower symmetry was looked for, except any that an order of spins or orbitals brings, so the crystal may be unstable against one.", "The hull is built from a list of measured and predicted phases of these elements, in the same method. Most of those were relaxed by a learned potential and then loosely by DFT, which in a few left the potential's cell as it was.", "In our tests the cohesive energies of 22 transition metals missed by 0.4 eV per atom on average, and a compound carries its elements' errors in proportion.", "A label such as Ba1 counts that element's sites, in the structure's order.", "Our list of phases has no other structure of this formula, so none was compared.", "The relaxed crystal is itself among the listed phases, one from the Materials Project.", "In a wide-gap oxide of Ti, V, Nb, Ta, Mo or W, the gap in r²SCAN is typically 0 to 15% below the measured edge of absorption, by our tests."], "structure": {"cell": {"a": 7.099, "b": 7.197, "c": 9.028, "beta": 90.75}, "sites": [["Ba", "2a", 0.1694, 0, 0.0663], ["Ba", "2a", 0.1725, 0.2166, 0.5733], ["Nb", "2a", 0.4757, 0.3561, 0.2517], ["P", "2a", 0.3025, 0.7186, 0.4269], ["P", "2a", 0.3052, 0.5054, 0.9273], ["O", "2a", 0.1778, 0.5785, 0.5026], ["O", "2a", 0.1783, 0.642, 0.0049], ["O", "2a", 0.1885, 0.8758, 0.359], ["O", "2a", 0.1927, 0.3457, 0.8616], ["O", "2a", 0.2401, 0.2838, 0.2681], ["O", "2a", 0.4302, 0.6032, 0.8093], ["O", "2a", 0.4334, 0.6238, 0.3103], ["O", "2a", 0.4526, 0.8018, 0.5382], ["O", "2a", 0.4598, 0.4262, 0.0373], ["F", "2a", 0.2422, 0.9468, 0.7714]], "relaxed_in": "r²SCAN", "before_relaxation": {"source": "a calculated one from the Materials Project", "space_group": "P2_1", "cell": {"a": 7.195, "b": 7.283, "c": 9.163, "beta": 91.2}, "sites": [["Ba", "2a", 0.171, 0, 0.0676], ["Ba", "2a", 0.1719, 0.2238, 0.5718], ["Nb", "2a", 0.4764, 0.3577, 0.2515], ["P", "2a", 0.3042, 0.7205, 0.427], ["P", "2a", 0.305, 0.5082, 0.9266], ["O", "2a", 0.1773, 0.5824, 0.5005], ["O", "2a", 0.1773, 0.6451, 0.0007], ["O", "2a", 0.1935, 0.8805, 0.3598], ["O", "2a", 0.1941, 0.3481, 0.86], ["O", "2a", 0.2402, 0.2836, 0.2678], ["O", "2a", 0.4323, 0.604, 0.8115], ["O", "2a", 0.4331, 0.6253, 0.3116], ["O", "2a", 0.4553, 0.7993, 0.5385], ["O", "2a", 0.458, 0.4301, 0.038], ["F", "2a", 0.2401, 0.9487, 0.768]]}}, "values": {"formation_energy_eV_per_atom": -3.059, "energy_above_hull_meV_per_atom": 0, "cohesive_energy_eV_per_atom": 5.97, "band_gap_eV": 3.66, "gap_is_direct": true, "least_direct_gap_eV": 3.66, "density_g_per_cm3": 4.27, "volume_Å3_per_atom": 15.38, "magnetic_order": "none", "dimensions_of_bonding": 3, "is_polar": true, "nearest_neighbours_Å": {"P–O": 1.51, "Nb–O": 1.76, "Nb–F": 2.12, "Ba–O": 2.64}, "neighbours": {"Ba1 and Ba2": "8 O at 2.64 to 3.13 Å and 1 F at 2.68 to 2.75 Å [1 more O at 3.60 to 3.71 Å]", "Nb": "5 O (1 at 1.76, 2 at 2.00 and 2 at 2.02 Å) and 1 F at 2.12 Å [NbO₅F octahedron, uneven bonds, angles 82 to 97°]", "P1 and P2": "4 O at 1.51 to 1.58 Å", "O1 and O2": "1 P at 1.51 Å and 2 Ba at 2.64 to 2.76 Å", "O3 and O4": "1 P at 1.52 Å and 3 Ba at 2.76 to 3.13 Å", "O5": "1 Nb at 1.76 Å and 2 Ba at 2.78 and 2.84 Å", "O6, O7, O8 and O9": "1 P at 1.56 to 1.58 Å, 1 Nb at 2.00 to 2.02 Å (P–O–Nb 133 to 148°) and 1 Ba at 2.85 to 3.13 Å", "F": "1 Nb at 2.12 Å and 2 Ba at 2.68 and 2.75 Å"}, "shortest_distances_of_other_pairs_Å": {"Ba–P": 3.37, "Ba–Nb": 3.74}, "lowest_mixture_of_other_formulas": [{"formula": "Ba3Nb2O2(PO4)4", "space_group": "P-1", "share_of_atoms": 0.9, "formation_energy_eV_per_atom": -2.924, "structure_is_from": "the Materials Project"}, {"formula": "BaF2", "space_group": "Fm-3m", "share_of_atoms": 0.1, "formation_energy_eV_per_atom": -4.183, "structure_is_from": "the Materials Project"}], "energy_above_that_mixture_meV_per_atom": -10}, "notes_on_the_results": {"notes": ["Through its 8 O and 1 F, each Ba shares edges with 5 Ba, 2 Nb and 2 P, and corners with 3 P. Through its 5 O and 1 F, Nb shares edges with 4 Ba, and corners with 4 P. Through its 4 O, each P shares edges with 2 Ba, and corners with 3 Ba and 2 Nb.", "The formation energy is relative to bcc Ba, bcc Nb, black P (measured enthalpies usually start from red P or else from white P, which lies higher), O₂ molecules and F₂ molecules.", "No moments survive from a start with parallel spins.", "The band gap is direct, at Γ."]}, "run_times": {"relaxation_and_ground_state": ["The learned potential PET-MAD, first guess at the structure, which DFT may not use (30 atoms): 25 s on 4 vCPUs (AMD EPYC).", "r²SCAN single point, 2 runs (30 atoms): 19 s (24 k-points, spin-polarised) and 25 s (96 k-points) on 16 vCPUs (AMD EPYC).", "r²SCAN relaxation (30 atoms, 24 k-points, 6 steps): 20 s on 16 vCPUs (AMD EPYC).", "r²SCAN single point with band energies, 2 runs (30 atoms, 24 k-points): 21 s (bands at 21 k-points) and 37 s (bands at 69 k-points) on 16 vCPUs (AMD EPYC).", "Together these used 34 vCPU-minutes."]}}